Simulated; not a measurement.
{"formula": "HgThV2O8", "space_group": "I-4m2", "property": "spin–orbit splittings at the band edges", "method": {"name": "r²SCAN with spin–orbit coupling", "program": "dft", "known_error": "In our tests on 11 semiconductors with no atom heavier than tellurium, r²SCAN's split-off energies were typically 5% under the measured ones (in Carrier and Wei, arXiv:cond-mat/0403409), while its gaps are usually too narrow, and its spin splittings have had only one test against measurement (Sakano et al., arXiv:1205.3005)."}, "notes": ["The bands, and so the gap, were made self-consistent with spin–orbit coupling, with no atom moved.", "Coordinates of k are in the reciprocal axes of the conventional cell.", "The remaining notes are on the crystal's structure and ground state.", "In our tests on thirteen oxides of pentavalent V, the gap in r²SCAN was from 13% narrower than the measured one to 30% wider, and more often wider."], "values": {"r²SCAN_gap_without_the_coupling_eV": 3.0, "r²SCAN_gap_with_the_coupling_eV": 2.96, "valence_top_at": "near k = (0.17, 0.17, 0)", "conduction_bottom_at": "Γ", "valence_spin_splitting_meV": 50, "conduction_spin_splitting_meV": 0, "conduction_spin_splitting_coefficient_α_eV_Å": "under 0.05"}, "structure": {"cell": {"a": 7.234, "c": 6.524}, "sites": [["Hg", "2a", 0, 0, 0], ["Th", "2c", 0, 0.5, 0.25], ["V", "2b", 0, 0, 0.5], ["V", "2d", 0, 0.5, 0.75], ["O", "8i", 0.1883, 0, 0.6576], ["O", "8i", 0.3203, 0, 0.0783]], "relaxed_in": "r²SCAN", "starting_structure": "a calculated one, made by putting other elements into a structure from the Materials Project or the Crystallography Open Database and relaxing it with the learned potential PET-OMat"}, "ground_state": {"method": "r²SCAN", "program": "dft", "energy_above_hull_meV_per_atom": 0, "magnetic_order": "none"}, "notes_on_the_results": {"notes": ["Without the coupling, neither edge is a threefold level that lies clear of the other bands, so no split-off energy is given.", "Spins at the valence edge: the band's two branches lie 50 meV apart. The edge is a valley away from the k-points at which time reversal makes them meet, so it has no linear coefficient. Of such points the band comes nearest to the edge at Γ, 29 meV lower, near which its branches part by 2αk, with α of 0.21 eV Å across [0 0 1] and next to nothing along it.", "Spins at the conduction edge: the band's two branches lie within 1 meV of each other. Near Γ they have no splitting that is linear in k, or one with a coefficient under 0.05 eV Å. The fit gives about 0.021, which is too small to be resolved here."]}, "run_times": {"this_property": ["r²SCAN+SOC single point with band energies (12 atoms, 4×4×4 k-mesh, with a search for the band edges over many further k-points): 13 s on 16 vCPUs (AMD EPYC)."]}}